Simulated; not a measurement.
{"material": "amorphous Si₃₈Al₅Te₅₇ oxide", "family": "optical oxide films and glasses", "design": {"base": "Te", "second": "Si", "second_percent": 38, "third": "Al", "third_percent": 5, "fourth": null, "fourth_percent": 0}, "nominal_atomic_percent": {"Al": 1.68, "O": 66.39, "Si": 12.77, "Te": 19.16}, "method": "One cell of this glass, which learned potentials quenched from the melt and DFT then relaxed. One cell's values scatter about the glass's. Springs kept the hot anions from pairing. So fast a quench leaves more disorder than a real glass has, and the composition may really crystallise or unmix. VASP then calculated the cells in r²SCAN+rVV10 at one k-point, without spin. A cell counts as relaxed if no force is over 0.15 eV/Å. A learned potential proposes how the ions follow a strain or a field, and directions in which it slides are pinned. That can leave one cell's modulus a fifth too high. The moduli are Voigt's averages, an upper bound. Neighbours are counted within 1.32 times the cation's usual distance to its three nearest anions, and their means are over the cations. The mean bond length averages each kind of bond's median. The formation energy is from the elements' crystals and molecules, whose runs had their own cutoff and k-meshes, with no correction. The electrons' responses are plain r²SCAN's. The spectrum is of independent electrons on a finer mesh, with the empty bands raised by HSE06's shift. Tauc's line is fitted where α is 30,000 to 200,000 per cm, and no gap is given where it ends well below the cells' lowest transitions. The index is at 633 nm, from ε∞ in a finite field, with that spectrum's dispersion.", "check_against_measurements": {"summary": "Against measurements on dense films and bulk glasses of oxides and oxynitrides, this method's mean error, and its root-mean-square error in a change, were: density 1% low and 5% (45 cases); Young's modulus 18% low and 21% (29 cases); index 1% high and 3% (34 cases); dielectric constant κ 3% low and 37% (76 cases); Tauc gap 13% low and 23% (31 cases, and 1 with no value). Over amorphous materials of all sorts, they were 1% high and 2% for 50 bond lengths, and 1% high and 13% for 53 coordination numbers. No formation energy or thermal conductivity was compared.", "properties": {"density": {"bar": "met", "least_change_taken_as_resolved": "12%"}, "Young's modulus": {"bar": "missed, with an error in a change of 21% (23% among films), against a bar of 11% and 64% for predicting no change", "least_change_taken_as_resolved": "26%"}, "refractive index": {"bar": "missed, with an error in a change of 4.1% among films, against a bar of 3.5% and 19% for predicting no change", "least_change_taken_as_resolved": "7%"}, "dielectric constant κ": {"bar": "missed, with an error in a change of 37% (45% among films), against a bar of 15% and 90% for predicting no change", "least_change_taken_as_resolved": "57%"}, "Tauc gap": {"bar": "missed, with an error in a change of 23%, against a bar of 9% and 39% for predicting no change", "least_change_taken_as_resolved": "26%"}, "mean bond length": {"bar": "missed, with an error in a change of 2.7% among films, against a bar of 2% and 22% for predicting no change", "least_change_taken_as_resolved": "4%"}, "mean coordination number": {"bar": "missed, with an error in a change of 13% (15% among films), against a bar of 10% and 69% for predicting no change", "least_change_taken_as_resolved": "17%"}}}, "atoms_in_the_cell": {"Al": 2, "O": 67, "Si": 13, "Te": 19}, "density_g_per_cm3": 4.279, "youngs_modulus_gpa": 49.498, "mean_coordination": 3.941, "mean_bond_length_angstrom": 1.811, "formation_energy_ev_per_atom": -1.883, "bulk_modulus_gpa": 34.45, "shear_modulus_gpa": 19.634, "failures": [], "structure_from_the_learned_potential": {"cubic_cell_side_angstrom": 11.425, "positions_angstrom": {"Al": [[4.359, 7.821, 1.846], [6.338, 2.88, 0.555]], "O": [[10.782, 1.855, 4.187], [5.472, 7.89, 5.744], [11.162, 6.866, 1.19], [6.273, 1.948, 4.084], [8.997, 10.939, 0.001], [8.569, 2.602, 5.842], [3.533, 1.291, 3.526], [5.485, 11.171, 5.518], [8.865, 10.744, 7.356], [10.393, 10.445, 2.164], [10.924, 7.869, 8.726], [1.736, 10.138, 7.784], [7.057, 4.226, 1.348], [4.361, 10.181, 7.852], [0.639, 7.488, 4.008], [0.702, 8.661, 10.98], [7.662, 10.392, 2.443], [0.561, 1.228, 1.13], [0.456, 0.503, 6.259], [4.313, 8.539, 3.398], [7.082, 11.313, 9.271], [3.086, 0.574, 6.539], [2.289, 3.386, 9.879], [8.457, 3.398, 9.741], [3.185, 11.377, 1.335], [2.239, 3.034, 5.058], [7.068, 7.93, 3.522], [6.202, 1.799, 6.911], [11.141, 5.728, 10.448], [8.665, 7.038, 7.34], [2.245, 5.595, 2.988], [8.545, 6.045, 2.543], [11.114, 2.948, 9.78], [7.576, 1.836, 11.389], [2.932, 3.982, 1.124], [5.05, 2.042, 1.461], [0.943, 3.34, 7.452], [9.568, 6.574, 4.999], [6.876, 4.581, 7.927], [10.982, 5.21, 2.989], [2.981, 8.432, 1.005], [2.462, 6.783, 10.462], [3.213, 7.816, 7.926], [3.05, 6.969, 5.085], [8.263, 6.137, 9.864], [5.02, 3.502, 10.836], [4.707, 1.049, 9.698], [10.591, 8.892, 6.312], [0.95, 11.271, 3.743], [1.052, 5.355, 5.436], [5.173, 7.203, 9.84], [5.874, 11.159, 0.527], [1.765, 5.692, 8.084], [8.585, 8.581, 1.288], [5.921, 8.474, 1.268], [4.308, 3.408, 7.915], [9.623, 4.324, 0.835], [8.021, 9.106, 5.556], [9.906, 10.919, 4.931], [1.438, 1.158, 8.646], [4.384, 4.072, 3.437], [8.748, 3.429, 3.211], [9.488, 0.891, 9.283], [7.305, 8.817, 10.114], [2.97, 9.394, 9.984], [3.418, 9.561, 5.578], [4.492, 6.095, 1.735]], "Si": [[1.74, 6.369, 4.318], [1.655, 0.278, 7.307], [3.574, 4.928, 2.306], [2.3, 8.327, 11.021], [4.079, 8.23, 4.929], [9.001, 10.218, 1.431], [4.171, 10.789, 6.322], [8.453, 4.543, 2.02], [9.345, 9.921, 6.077], [3.033, 9.36, 8.367], [11.259, 0.398, 4.77], [1.049, 2.712, 9.005], [7.206, 8.815, 2.197]], "Te": [[5.443, 10.773, 10.183], [2.276, 4.385, 6.577], [10.584, 7.547, 10.605], [10.521, 7.106, 6.942], [5.852, 2.731, 8.593], [10.236, 7.049, 3.205], [3.394, 2.559, 11.317], [4.123, 2.621, 4.686], [9.43, 2.074, 10.823], [7.314, 7.354, 5.332], [7.104, 1.004, 5.443], [8.824, 10.507, 9.385], [0.923, 11.011, 1.802], [3.426, 6.189, 8.945], [6.763, 7.188, 10.81], [0.01, 4.972, 0.972], [4.785, 0.275, 2.22], [8.632, 4.849, 8.514], [9.853, 3.411, 4.755]]}}, "structure_relaxed_by_dft": {"cubic_cell_side_angstrom": 11.496, "positions_angstrom": {"Al": [[4.508, 7.816, 1.778], [6.206, 2.974, 0.653]], "O": [[10.314, 1.246, 4.276], [5.482, 7.685, 5.548], [0.072, 6.809, 1.07], [6.142, 2.132, 4.132], [9.019, 11.179, 0.009], [8.498, 2.832, 5.574], [3.437, 1.295, 3.573], [5.475, 0.011, 5.665], [8.57, 11.033, 7.372], [10.391, 10.602, 2.209], [0.192, 7.781, 9.003], [1.716, 10.088, 7.722], [6.971, 4.225, 1.575], [4.334, 10.309, 7.881], [0.513, 7.511, 3.999], [0.796, 8.785, 11.246], [7.67, 10.476, 2.382], [0.503, 1.387, 1.568], [0.291, 0.343, 6.317], [4.405, 8.591, 3.307], [6.91, 0.025, 9.479], [2.969, 0.532, 6.516], [2.439, 3.294, 9.647], [8.492, 3.709, 10.173], [3.104, 11.42, 1.401], [2.062, 3.071, 5.018], [7.337, 8.087, 3.518], [6.44, 2.006, 7.028], [11.113, 5.626, 10.507], [10.195, 6.044, 7.286], [2.167, 5.644, 2.984], [8.47, 5.701, 3.326], [11.27, 2.867, 9.986], [7.443, 1.899, 0.082], [2.797, 4.082, 1.019], [4.941, 2.019, 1.477], [0.765, 3.368, 7.515], [9.608, 7.309, 5.061], [7.781, 4.563, 7.701], [11.016, 5.244, 3.028], [3.239, 8.544, 0.879], [2.496, 6.901, 10.464], [3.353, 7.859, 7.961], [2.955, 7.141, 5.015], [8.664, 6.411, 9.431], [4.951, 3.543, 10.967], [4.426, 1.033, 10.036], [9.974, 8.865, 7.415], [0.859, 11.068, 3.877], [1.047, 5.439, 5.48], [5.612, 6.744, 9.616], [5.768, 11.137, 0.638], [1.756, 5.813, 7.998], [8.702, 8.724, 1.192], [6.093, 8.351, 1.21], [5.018, 4.425, 7.337], [9.414, 4.917, 0.953], [7.735, 9.032, 5.978], [9.996, 10.333, 5.176], [1.34, 1.088, 8.61], [4.215, 4.046, 3.379], [9.051, 3.126, 2.869], [9.198, 1.177, 9.379], [7.381, 8.879, 9.909], [2.934, 9.484, 9.961], [3.612, 9.633, 5.535], [4.449, 6.093, 1.75]], "Si": [[1.683, 6.435, 4.3], [1.56, 0.181, 7.293], [3.45, 4.953, 2.236], [2.38, 8.432, 11.078], [4.133, 8.264, 4.831], [9.034, 10.377, 1.408], [4.174, 10.915, 6.346], [8.386, 4.526, 2.222], [9.098, 9.817, 6.428], [3.055, 9.403, 8.358], [11.143, 11.462, 4.872], [1.021, 2.652, 9.036], [7.308, 8.876, 2.11]], "Te": [[5.284, 10.904, 10.35], [2.131, 4.297, 6.573], [10.872, 7.553, 10.763], [11.303, 7.501, 7.155], [6.262, 3.484, 8.26], [10.21, 7.028, 3.296], [3.364, 2.555, 11.303], [4.016, 2.666, 4.667], [9.238, 2.136, 11.046], [7.375, 7.322, 5.238], [7.094, 1.198, 5.424], [8.661, 10.795, 9.401], [0.853, 11.151, 1.907], [3.386, 6.202, 8.94], [7.137, 7.162, 10.561], [11.342, 4.92, 1.0], [4.696, 0.279, 2.268], [9.423, 4.762, 8.772], [9.993, 3.087, 4.521]]}}, "run_times": ["melt and quench on the learned potential PET-MAD-S 1.6 (with VASP's single points, to correct its pressure), 6 runs (98 to 101 atoms): 7,503 to 12,823 s each on 4 vCPUs (AMD EPYC).", "r²SCAN+rVV10 relaxation in VASP, 6 runs (98 to 101 atoms): 302 to 1,794 s each on 16 vCPUs (AMD EPYC, Intel Xeon).", "r²SCAN response to a field in VASP, 4 runs (98 to 101 atoms): 766 to 1,482 s each on 16 vCPUs (AMD EPYC, Intel Xeon).", "r²SCAN+rVV10 force constants in VASP, 4 runs (98 to 101 atoms): 327 to 571 s each on 16 vCPUs (AMD EPYC, Intel Xeon).", "r²SCAN+rVV10 elastic constants in VASP, 6 runs (98 to 101 atoms): 648 to 1,646 s each on 16 vCPUs (AMD EPYC, Intel Xeon).", "HSE06 levels in VASP, 4 runs (98 to 101 atoms): 184 to 259 s each on 16 vCPUs (AMD EPYC, Intel Xeon).", "r²SCAN optical spectrum in VASP, 4 runs (98 to 101 atoms): 511 to 678 s each on 16 vCPUs (AMD EPYC, Intel Xeon).", "r²SCAN response to a field in VASP (again, by damped steps, as the Born charges had missed their sum rule) (98 atoms): 2,299 s on 16 vCPUs (AMD EPYC)."]}